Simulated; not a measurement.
{"formula": "HfTa2Nb3", "space_group": "P4/mmm", "property": "optical response and colour of a metal", "method": {"name": "r²SCAN", "program": "dft", "known_error": "In our tests on 21 metals, its reflectance near 633 nm missed the measured one by 4 percentage points in the median, but by 19 to 28 in copper, TiN and AuAl₂, and in an earlier test by 38 in VN."}, "notes": ["The spectrum is that of independent particles, without local fields or spin–orbit coupling. The free electrons' damping isn't calculated, but taken as 0.1 eV. The transitions between bands are smeared by 0.1 eV, and their lifetimes, which would smooth peaks and dips, are left out.", "A reflectance is a flat surface's at normal incidence, and the colour is that of its mirror reflection in daylight. They and ε are means over polarisations. The film is free-standing and has that mean ε, and the sunlight is AM1.5G. The sphere is far smaller than the wavelength, and a value for a range is a mean over photon energy.", "The lowest plasmon is taken as the first energy at which ε₁ rises through zero with an ε₂ under 2, or under 5 if that zero is sharp. The strongest peak of energy loss can lie far higher. Over 8 eV ε₁ often grazes zero, so the plasmon can be many eV wide, and another zero could have counted. Its energy hasn't been tested against measurement."], "structure": {"cell": {"a": 3.335, "c": 10.084}, "sites": [["Hf", "1a", 0, 0, 0], ["Ta", "2g", 0, 0, 0.3364], ["Nb", "1d", 0.5, 0.5, 0.5], ["Nb", "2h", 0.5, 0.5, 0.1825]], "relaxed_in": "r²SCAN", "starting_structure": "a calculated one from the Alexandria database"}, "values": {"unscreened_plasma_energy_of_free_electrons_eV": 6.54, "least_unscreened_plasma_energy_over_polarisations_eV": 4.83, "polarisation_of_plasmon_and_onset": "across c", "lowest_plasmon_eV": 13.47, "interband_onset_eV": null, "reflectance_percent": {"450 nm": 46, "550 nm": 48, "633 nm": 60, "650 nm": 62}, "permittivity_at_633_nm": {"ε1": -7.0, "ε2": 12}, "interband_ε2": {"0.5 eV": 91, "0.75 eV": 55, "1 eV": 28, "1.25 eV": 18, "1.5 eV": 15, "2 eV": 11, "3 eV": 15, "5 eV": 18}, "plasmonic_quality_−ε1/ε2_at_633_nm": 0.6, "colour_CIELAB": {"L*": 76, "a*": 7, "b*": 4, "C*": 8}, "sunlight_absorbed_by_an_opaque_piece_percent": 31, "daylight_through_a_10_nm_film_percent": 35, "width_of_hyperbolic_range_eV": 0.0, "absorption_of_a_small_sphere_in_water_um2_per_um3": {"400 to 700 nm": 18, "700 to 1350 nm": 3.6}, "mean_interband_ε2_from_800_to_2500_nm": 35}, "ground_state": {"method": "r²SCAN", "program": "dft", "energy_above_hull_meV_per_atom": 52, "magnetic_order": "none"}, "notes_on_the_results": {"notes": ["The free electrons' plasma energy is 6.54 eV (7.2 across c and 4.8 along c). The plasmon is given for light polarised across c, where the crystal conducts best. That polarisation's ε₁ first rises through zero at 2.33 eV, but with an ε₂ of 12 that is too damped to count as a plasmon. The lowest zero that is sharp, or has little loss, is the plasmon at 13.47 eV.", "Up to 8 eV, the mean ε₂ of the transitions between bands has a local peak of 19 at 4.7 eV. For light polarised across c, the ε₂ of the transitions between bands is already over 1 at 0.3 eV, the lowest energy that is looked at, so no onset is given. A clear window, in which it stays under 1 just above the plasmon, is looked for only where the plasmon lies under 5 eV.", "At 633 nm, depending on the polarisation, it reflects 57% across c and 65% along c, a contrast of 8 points.", "The absorption of a small sphere of it in water has no strong, clear peak between 0.5 and 5 eV. The sphere's plasmon needs ε₁ near −3.5 and a small ε₂.", "From 2.34 eV to 2.47 eV, ε₁ is negative for one polarisation and positive for another. But to count as hyperbolic it has to be larger in size than ε₂ in both, and no such range is 0.05 eV wide. Within that stretch it comes nearest at 2.40 eV, where ε is 0.84 + 12i across c and −0.81 + 12i along c."]}, "run_times": {"this_property": ["r²SCAN single point with independent-particle optics (6 atoms, 486 k-points, 113 bands, k·p interpolation between the k-points): 50 s on 4 vCPUs (AMD EPYC)."]}}